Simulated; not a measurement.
{"material": "amorphous Zr₈₅Ba₁₅ oxynitride with 20% N", "nominal_atomic_percent": {"Ba": 5.59, "N": 12.54, "O": 50.17, "Zr": 31.69}, "how_its_cells_were_made": "The learned potential PET-MAD-S 1.6 cooled 6 melts of about 98 atoms (starting temperature 4000 to 4400 K) at 88 to 97 K/ps, with its pressure corrected to DFT's, to 45% of their starting temperature, and then to 300 K in a few ps. VASP, in r²SCAN+rVV10 without spin, then relaxed each glass's atoms and volume at 0 K. Springs kept the hot anions from pairing. So fast a quench leaves more disorder than a real glass has, and the composition may really crystallise or unmix.", "cells": 6, "density": {"method": "The volume that VASP's r²SCAN+rVV10 gave after the learned potential's quench.", "known_error": "It was 4% from the measured density (root mean square) in 45 oxide glasses and dense films.", "g_per_cm3": 5.56}, "thermal_conductivity": {"method": "Calculated by the harmonic theory of Allen and Feldman, in r²SCAN+rVV10 without spin, by our plane-wave PAW DFT code. That relaxed each cell's atoms again at its volume, to 0.003 eV/Å, and found its force constants by perturbation theory, at 500 eV and Γ. They were interpolated to 4×4×4 wavevectors, with the long-ranged forces of the Born charges. A mode's diffusivity sums its couplings to the others by the heat flux, and we gave that sum's delta function a Gaussian's standard deviation of 1 to 1.1 meV, which is four spacings of the lower half of the modes. The modes have Bose–Einstein statistics, and the structure is frozen at every temperature. Anharmonicity, the long free paths of sound waves, any electrons' heat and a film's interfaces are left out.", "known_error": "It usually reads low, and it failed its check on films. For about 55 bulk oxide glasses at room temperature, it gave a median 0.8 of the measured value, and 0.65 to 1.1 for eight in ten. About a quarter of those were measured as diffusivities, which we multiplied by our own heat capacities. For 19 oxide and nitride films the median was 0.8 too, but that range was 0.5 to 1.6, and it predicted the changes between one laboratory's films no better than assuming none. In–Zn and In–Ga–Zn oxides read 0.45 to 0.75, and no oxide of Hf or Zr could be checked. Other temperatures are nearly unchecked, and the cold values can be much lower still, as Si₃N₄'s was at 100 K.", "numerical_tests": "In tests on three to fourteen oxide cells each, other k-points, a higher cutoff or HSE06 moved the value at 300 K by under 2%. Twice the atoms moved Al₂O₃'s by 2%, and SiO₂'s by −1 ± 8%. VASP's force constants, with our own sum, agreed within 3% in two cells.", "cautions": ["Some of these results are doubtful; see the notes after them."], "at_300_k_w_per_m_k": 0.856, "its_standard_error_over_the_cells": 0.01, "by_cell_at_300_k_w_per_m_k": {"1": 0.891, "2": 0.802, "3": 0.885, "4": 0.842, "5": 0.844, "6": 0.869}, "thermal_diffusivity_at_300_k_mm2_per_s": 0.37, "by_temperature_w_per_m_k": {"100 K": 0.427, "150 K": 0.597, "200 K": 0.716, "250 K": 0.799, "300 K": 0.856, "400 K": 0.924, "500 K": 0.962, "600 K": 0.984}, "notes_on_the_results": {"cautions": ["In cell 5, some interpolated modes away from Γ are imaginary, and are left out."]}}, "minimum_thermal_conductivity": {"method": "Cahill and Pohl's formula, for comparison, with the speeds of sound from Voigt's averages of VASP's r²SCAN+rVV10 elastic constants. For those a learned potential proposed how the ions follow a strain.", "known_error": "For about 75 oxides and nitrides, the value at 300 K was a median 1.0 times the measured one, and 0.7 to 1.6 for eight in ten. Such cells' Young's moduli average about a fifth under the measured ones, so the speeds are probably a tenth low.", "longitudinal_and_transverse_speeds_km_per_s": [5.49, 2.87], "at_300_k_w_per_m_k": 0.96, "at_high_temperature_w_per_m_k": 1.1}, "thermodynamics": {"method": "Our harmonic sums over the same r²SCAN+rVV10 modes of our DFT code, at constant volume.", "known_error": "They weren't checked against measurements. They leave out anharmonicity, expansion, the glass transition and the configurational entropy.", "heat_capacity_j_per_g_k": {"100 K": 0.173, "150 K": 0.263, "200 K": 0.331, "250 K": 0.381, "300 K": 0.416, "400 K": 0.46, "500 K": 0.485, "600 K": 0.5}, "vibrational_entropy_at_300_k_j_per_k_and_mole_of_atoms": 20.4, "zero_point_energy_mev_per_atom": 64.7}, "vibrations": {"method": "Our sums over the same harmonic r²SCAN+rVV10 modes and Allen–Feldman diffusivities of our DFT code, with the cells pooled. A participation ratio is 1 where all atoms share a mode's energy equally.", "known_error": "They weren't checked against measurements. In four cells of various glasses, VASP's wavenumbers agreed within about 5 cm⁻¹ (root mean square). So small a cell describes the lowest band poorly, and overstates a localised mode's participation ratio.", "columns": ["per cent of the modes", "their mean diffusivity in mm²/s", "per cent of the conductivity at 300 K", "their mean participation ratio at Γ", "per cent of the infrared intensity at Γ, by the Born charges of every cell"], "by_wavenumber_per_cm": {"0 to 50": [1.5, 0.973, 5.2, 0.12, 0.2], "50 to 100": [7.7, 0.5, 13.2, 0.18, 1.0], "100 to 150": [9.6, 0.454, 14.7, 0.31, 2.1], "150 to 200": [9.4, 0.416, 12.8, 0.35, 3.4], "200 to 250": [9.0, 0.373, 10.7, 0.39, 7.2], "250 to 300": [8.9, 0.338, 9.1, 0.41, 10.8], "300 to 350": [7.9, 0.308, 6.9, 0.4, 14.1], "350 to 400": [7.5, 0.315, 6.4, 0.38, 16.1], "400 to 450": [7.6, 0.313, 6.0, 0.35, 15.4], "450 to 500": [7.0, 0.312, 5.0, 0.34, 11.4], "500 to 550": [6.9, 0.283, 4.1, 0.31, 7.9], "550 to 600": [5.3, 0.241, 2.5, 0.28, 4.4], "600 to 650": [2.4, 0.184, 0.8, 0.25, 1.2], "650 to 700": [3.6, 0.249, 1.4, 0.26, 1.6], "700 to 750": [3.4, 0.213, 1.0, 0.18, 1.4], "750 to 800": [1.8, 0.112, 0.3, 0.09, 1.0], "800 to 850": [0.5, 0.078, 0.0, 0.03, 0.5], "850 to 900": [0.1, 0.045, 0.0, 0.01, 0.2], "900 to 950": [0.1, 0.066, 0.0, 0.01, 0.2]}}, "dielectric_response": {"method": "Perturbation theory in r²SCAN+rVV10 by our DFT code, on a shifted 2×2×2 mesh, with the ions' part from the harmonic modes at Γ. One soft mode can dominate that part in a cell, so these are medians over every cell.", "known_error": "These weren't themselves checked against measurements. In 356 oxide cells both constants were a median 2% above those of a method in VASP, whose static constant erred by about 25% against measured oxides. That one was 1.6 to 1.8 times too high for five of nine films with much La or Zr, and only 0.4 to 0.6 of the four highest measured constants, those of Nb₂O₅, SrTa₂O₆, LaLuO₃ and a bismuth borate.", "electronic_dielectric_constant": 5.1, "static_dielectric_constant": 25.4, "mean_born_charges_e": {"Ba": 2.92, "N": -3.24, "O": -2.64, "Zr": 4.95}}, "run_times": ["r²SCAN+rVV10 relaxation, perturbation theory with a field and Allen–Feldman sums in our DFT code, 6 runs (96 to 104 atoms): 480 to 688 s each on 16 vCPUs (AMD EPYC)."]}